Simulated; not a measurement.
{"formula": "PbPtBr6", "space_group": "C2/c", "property": "refractive index and optical absorption", "method": {"name": "r²SCAN+rVV10 by independent particles, moved to HSE06's gap, without excitons, local fields, phonons or spin–orbit coupling", "program": "dft", "known_error": "In our tests on 54 crystals with direct gaps over 1.2 eV, it missed the refractive index measured below the gap by 3% on average, while Abbe numbers were about a quarter too high, and absorption near the edge was often only half the measured."}, "notes": ["If p, d or f levels of Pb and Pt form a band edge, spin–orbit coupling mixes them, which can brighten a weak or forbidden transition, though not one that parity forbids.", "The onsets share the error of HSE06's gap. In our tests on nine compounds of Pd, Pt or Ir without moments, none an oxide, fluoride or chloride, HSE06 missed the measured gap by 0.3 eV on average, either way.", "In our tests on five halides of Tl or Pb, HSE06's gap with the coupling was 0.4 to 1.0 eV narrower than the measured one.", "Coordinates of k are in the reciprocal axes of the conventional cell.", "The remaining notes are on the crystal's structure and ground state.", "In our tests on compounds of Rh, Ir, Pd, Pt or Au with oxygen or a halogen, the gap in r²SCAN+rVV10 was typically 30 to 50% narrower than HSE06's, which may itself be too wide.", "With spin–orbit coupling a gap in r²SCAN+rVV10 is usually too narrow, so it needn't be nearer the real one than the gap without."], "caution": "Some of these results are doubtful; see the notes after them.", "values": {"refractive_index_at_long_wavelengths": 2.44, "electronic_permittivity": 5.97, "refractive_index_at_589_nm": 2.73, "refractive_index_at_589_nm_by_polarisation": {"at 26° from c": 2.64, "along b": 2.76, "at 28° from a": 2.78}, "birefringence_at_long_wavelengths": 0.074, "birefringence_at_589_nm": 0.137, "abbe_number": null, "onset_of_direct_absorption_at_1_per_μm_eV": 2.6, "onset_above_band_gap_eV": 0.07, "onset_of_direct_absorption_at_10_per_μm_eV": 2.73, "direct_absorption_at_589_nm_per_μm": 0, "efficiency_of_an_ideal_solar_cell_0.5_μm_thick_by_direct_absorption_percent": 10.7}, "structure": {"cell": {"a": 9.755, "b": 9.162, "c": 10.608, "beta": 88.06}, "sites": [["Pb", "4e", 0, 0.0713, 0.25], ["Pt", "4c", 0.25, 0.25, 0], ["Br", "8f", 0.0109, 0.3162, 0.0642], ["Br", "8f", 0.1988, 0.2798, 0.7738], ["Br", "8f", 0.1866, 0.0115, 0.4974]], "relaxed_in": "r²SCAN+rVV10", "starting_structure": "a calculated one from the Alexandria database"}, "ground_state": {"method": "r²SCAN+rVV10", "program": "dft", "energy_above_hull_meV_per_atom": 7, "magnetic_order": "none"}, "notes_on_the_results": {"notes": ["Every transition is moved up by 0.74 eV, which makes the least direct gap 2.53 eV, as in HSE06. That is also its band gap.", "The transition across r²SCAN+rVV10's least direct gap, at the zone-boundary point k = (1, 0, 0), is forbidden or nearly so: its Kane energy 2|p|²/m is under 0.01 eV. The first transition at that point whose mean Kane energy is 1 eV or more lies 2.08 eV higher.", "The polarisations' onsets lie close together: their spread, from where one reaches 1 per μm to where all do, is 0.05 eV.", "Up to 10 eV, the mean ε₂, smoothed by 0.1 eV, has peaks of 8.3 at 3.3 eV and 10 at 5.7 eV.", "The mean index rises by 0.4471 from 656 to 486 nm, for an Abbe number of 3.9, which doesn't count, since the crystal absorbs at or near those wavelengths.", "Sunlight (AM1.5G) offers 5.9 mA/cm² above the band gap of 2.53 eV, of which a film 500 nm thick on a mirror, with no reflection at its front, absorbs 5.2. With only the radiative loss of a perfect absorber with that gap, a film's efficiency would be 10.7%.", "Spin–orbit coupling, which is left out, narrows the least direct gap by 0.10 eV, and may move the onsets by as much.", "The remaining notes are on the crystal's structure and ground state.", "The crystal's relaxation moved far from the starting structure.", "The crystal lies 7 meV per atom above another structure of this formula, one from our own calculations in space group P4_2/m."]}, "run_times": {"this_property": ["HSE06 single point with band energies (16 atoms, 30 k-points, bands at 6 k-points): 21 s on 32 vCPUs (AMD EPYC).", "r²SCAN+rVV10 single point with independent-particle optics (16 atoms, 36 k-points, 18-point k-mesh for the optics, 168 bands, k·p interpolation between the k-points): 2.4 min on 4 vCPUs (Intel Xeon).", "r²SCAN+rVV10 single point with independent-particle optics (16 atoms, 36 k-points, 1 k-point for the optics, 41 empty bands): 46 s on 4 vCPUs (Intel Xeon).", "Together these used 24 vCPU-minutes."]}}